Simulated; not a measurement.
{"step": "acac* + N2H4* → Hacac* + NH2NH*", "abbreviations": {"Hacac": "acetylacetone (enol), C5H8O2", "acac": "acetylacetonate, C5H7O2"}, "face": "Ru(10-15)", "about": "Part of a network of reactions for the thermal atomic layer deposition of Ru on itself. The slab was cut from the crystal at rev-vdW-DF2's lattice (a = 2.711, c = 4.276 Å), and is 7.2 Å thick, with its lowest 50% of atoms held. It has narrow (0001) terraces, between steps of both close-packed sorts. In rev-vdW-DF2's tests of this slab with Cl, CO and an adatom, a finer k-mesh than the energies' moved an energy of adsorption by up to 0.01 eV (0.6%), a wider cell (where the site was the same) by 0.01 eV (0.6%), and more held layers by 0.13 eV (7.0%), where the percentages are of those energies' mean size.", "method": "Plane-wave PAW DFT in our DFT code. rev-vdW-DF2 made the structures and vibrations, from starts that learned potentials proposed, and r²SCAN+rVV10, optB88-vdW and RPBE are single points on those structures. optB88-vdW is close kin to rev-vdW-DF2, so their agreement shows little, and RPBE has no dispersion, so it binds large fragments too weakly. A star marks what is adsorbed. Each fragment is alone in its cell on a clean face, where a film that grows is crowded and rough. Energies are electronic, with no zero-point energy unless they say so. The slab is Ru80, with its lowest 40 atoms held, in a cell of 1.35 nm² by 25 Å, with a dipole correction. Its k-mesh is 2×2 shifted for structures and 3×3 for energies, which are extrapolated from a Gaussian smearing of 0.2 eV. Each energy had a search for lower electronic states. rev-vdW-DF2's also tested for a magnet, and the other methods have spin only where it found one. Wavenumbers are with the slab held still, so by the reduced mass the stretch of a bond to one of its atoms is too low, by up to about half where that atom is much the lighter. Reactants and products are each at their lowest found, and apart, from runs that aren't among those timed here. Atoms count as bonded within 1.22 times the sum of their covalent radii plus 0.1 Å, and hollows of different stacking aren't told apart.", "search": "The learned potential PET-MAD began 18 scans and 40 guesses with the bonds half made, and refined the lowest, which it also tried at 24 other places. Another learned potential climbed from 32 copies of the lowest tops. DFT tried 3 of the lowest paths, and a lower one may exist. Moves between sites and conformers are taken to be faster than the step. One calculator jumped between all these structures, which is the likely cause of any warning on its trajectory's energy.", "known_errors": ["Against 15 barriers of small molecules on Ru, Rh, Ir and NiAl, derived from measurements (three are those of functionals that match molecular beams, one of them RPBE), the mean absolute error was 0.41 eV (46% of the mean size) in rev-vdW-DF2, 0.50 (55%) in r²SCAN+rVV10, 0.35 (39%) in optB88-vdW and 0.16 (18%) in RPBE. On average rev-vdW-DF2 put the 7 from the gas 0.56 eV (77%) too low, the 5 splittings on the surface 0.29 eV (31%) too low and the 3 recombinations 0.28 eV (22%) too high. In rev-vdW-DF2, 29 differences between them of over 0.2 eV (0.87 on average) were 58% off, and 86% had the right sign. So rev-vdW-DF2 missed our pass mark (0.2 eV and 25%, with differences under 50% off and 85% right in sign). RPBE met it. Trends between faces are barely tested. No measured case had a halogen, a precursor or a large ligand, or was on Mo or a silicide.", "A random 162 steps were searched again on PET-MAD alone, about three times as hard and from another seed. In rev-vdW-DF2 its top was over 0.1 eV lower (about 14% of a typical barrier) in 24, and that much higher in 11. Only 10 of the lower ones were converged saddles that lead to the products, and those were at most 0.5 eV lower.", "As a test of the program alone, VASP made r²SCAN+rVV10 single points on the same structures for 1099 steps of smaller fragments without spin. Its barriers differed from our DFT code's by a mean 0.004 eV (0.6% of their mean size), and by at most 0.03."], "outcome": "The top is a saddle that was converged on DFT's forces, with a negative curvature along its mode. DFT relaxations from its two sides gave the structures before and after it. Those could stop at 0.05 eV/Å, so either may be a shelf and no true minimum.", "top_above_the_reactants_eV": {"rev-vdW-DF2": 0.57, "r²SCAN+rVV10": 0.65, "optB88-vdW": 0.53, "RPBE": 0.47, "range": "0.18 eV, 32% of their mean size (0.12 eV without RPBE)"}, "reaction_energy_eV": {"rev-vdW-DF2": 0.06, "r²SCAN+rVV10": 0.04, "optB88-vdW": 0.11, "RPBE": 0.25, "range": "0.21 eV, 183% of their mean size (0.07 eV without RPBE)", "signs": "agree"}, "rates": {"about": "By transition-state theory, at kT/h over the highest in free energy of the top and the two sides, with no tunnelling, diffusion or count of equivalent paths. Where two fragments meet, a constant is per site, and is to be multiplied by both coverages. The adsorbate's atoms vibrate harmonically on a rigid slab, with imaginary modes and those under 50 cm⁻¹ raised to that, which understates the entropy of what is loosely bound.", "°C": [200, 300, 400], "forward": {"rev-vdW-DF2_zero_point_change_to_the_top_eV": -0.11, "rev-vdW-DF2_prefactor_over_the_top_at_300_°C_per_s": "6.3e+12", "log10_rate_constant_per_s": {"rev-vdW-DF2": [7.9, 8.7, 9.4], "r²SCAN+rVV10": [7.0, 8.0, 8.7], "optB88-vdW": [8.2, 9.1, 9.6], "RPBE": [8.9, 9.6, 10.1], "range": [1.9, 1.6, 1.4], "range_without_RPBE": [1.2, 1.1, 0.9]}}, "backward": {"rev-vdW-DF2_zero_point_change_to_the_top_eV": -0.11, "rev-vdW-DF2_prefactor_over_the_top_at_300_°C_per_s": "3.7e+13", "log10_rate_constant_per_s": {"rev-vdW-DF2": [9.2, 10.0, 10.6], "r²SCAN+rVV10": [8.1, 9.1, 9.8], "optB88-vdW": [10.1, 10.8, 11.2], "RPBE": [12.3, 12.6, 12.8], "range": [4.2, 3.5, 3.0], "range_without_RPBE": [2.0, 1.7, 1.4]}}}, "in_rev-vdW-DF2": {"apart": {"acac*": "O to 1 Ru (×2); C to 1 Ru (×2)", "N2H4*": "N to 1 Ru (×2)", "Hacac*": "O to 1 Ru (×2); C to 1 Ru (×2)", "NH2NH*": "N to 2 Ru; N to 1 Ru"}, "along_the_path": {"before": {"eV_against_the_top_on_the_structures_mesh": -0.19, "parting_N18–H20_Å": 1.06, "forming_O6–H20_Å": 1.69, "bonded": "C to 1 Ru (×2); O to 1 Ru; N to 1 Ru (×2)"}, "top": {"eV_against_the_top_on_the_structures_mesh": 0.0, "parting_N18–H20_Å": 1.36, "forming_O6–H20_Å": 1.18, "bonded": "C to 1 Ru; C to 2 Ru; O to 1 Ru; N to 1 Ru (×2)"}, "after": {"eV_against_the_top_on_the_structures_mesh": -0.1, "parting_N18–H20_Å": 1.86, "forming_O6–H20_Å": 1.0, "bonded": "C to 1 Ru (×3); O to 1 Ru; N to 1 Ru (×2)"}}, "at_the_top": {"bonds_to_the_slab_Å": {"C7–Ru(s)": [2.21], "C9–Ru(s)": [2.48, 2.54], "O14–Ru(s)": [2.03], "N15–Ru(s)": [2.19], "N18–Ru(s)": [2.1]}, "own_bonds_Å": {"C1–C5": 1.5, "C5–O6": 1.3, "C5–C7": 1.43, "C7–C9": 1.45, "C9–C10": 1.51, "C9–O14": 1.33, "N15–N18": 1.47, "O6–H20": 1.18}, "bader_charge_e": -0.55, "bader_charges_e": {"C1": 0.01, "C5": 0.72, "O6": -1.14, "C7": -0.15, "C9": 0.58, "C10": 0.01, "O14": -1.06, "N15": -0.69, "N18": -0.74}, "work_function_eV": {"clean": 4.87, "with_it": 4.08}, "d_band_centre_of_the_bonded_atoms_when_clean_eV": -1.32, "largest_move_of_a_slab_atom_Å": 0.07, "wavenumbers_cm-1": "791i 35 59 73 97 110 141 149 165 195 199 223 281 329 367 372 392 417 456 494 516 558 590 662 694 795 830 890 896 982 985 999 1010 1084 1129 1138 1277 1287 1294 1341 1342 1365 1407 1408 1411 1416 1417 1495 1559 1606 2904 2929 2979 2989 3013 3032 3059 3310 3342 3399", "structure_Å": "C1 0.00 0.00 2.64; H2 -0.28 0.96 2.19; H3 0.19 0.14 3.71; H4 0.93 -0.38 2.18; C5 -1.08 -1.03 2.50; O6 -0.75 -2.22 2.89; C7 -2.43 -0.75 2.12; H8 -3.14 -1.55 2.35; C9 -3.08 0.53 1.90; C10 -4.57 0.57 2.15; H11 -4.72 0.68 3.24; H12 -5.07 -0.34 1.82; H13 -5.03 1.43 1.65; O14 -2.45 1.70 1.93; N15 -1.76 -5.43 1.96; H16 -0.84 -5.46 2.40; H17 -2.41 -5.98 2.54; N18 -2.18 -4.03 1.88; H19 -3.19 -4.02 2.06; H20 -1.47 -3.08 2.54; Ru(s) -2.20 -0.79 -0.08; Ru(s) -2.48 1.91 -0.08; Ru(s) -1.61 -6.11 -0.11; Ru(s) -1.87 -3.50 -0.13"}}, "run_times": ["a search for a fragment's poses with the learned potential PET-MAD (94 atoms): 1,312 s on 16 vCPUs (Intel Xeon).", "a search for a step's saddles with the learned potential PET-MAD (100 atoms): 1,323 s on 16 vCPUs (Intel Xeon).", "rev-vdW-DF2 search for a saddle and its ends in our DFT code, with the learned potential PET-MAD choosing the steps (100 atoms): 1,173 s on 16 vCPUs (AMD EPYC).", "rev-vdW-DF2 relaxation of a slab in our DFT code (80 atoms): 45 s on 16 vCPUs (AMD EPYC).", "rev-vdW-DF2 single point on a slab in our DFT code, with a search for lower electronic states, 3 runs (80 to 100 atoms): 31 to 560 s each on 16 vCPUs (AMD EPYC).", "r²SCAN+rVV10 single point on a slab in our DFT code, with a search for lower electronic states, 2 runs (80 to 100 atoms): 170 to 314 s each on 16 vCPUs (AMD EPYC).", "optB88-vdW single point on a slab in our DFT code, with a search for lower electronic states, 2 runs (80 to 100 atoms): 45 to 103 s each on 16 vCPUs (AMD EPYC).", "RPBE single point on a slab in our DFT code, with a search for lower electronic states, 2 runs (80 to 100 atoms): 39 to 68 s each on 16 vCPUs (AMD EPYC, Intel Xeon).", "searches for saddles and their ends with a learned potential, and not DFT (100 atoms): 22 s on one shared H100.", "rev-vdW-DF2 force constants of an adsorbate by finite differences in our DFT code, 4 runs (100 atoms): 1,011 to 2,425 s each on 16 vCPUs (AMD EPYC, Intel Xeon)."]}